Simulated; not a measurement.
{"formula": "Ca3Ni4B4N3", "space_group": "I4/mmm", "property": "plasma frequency and Fermi velocity", "method": {"name": "r²SCAN", "program": "The DFT code and BoltzTraP2 26.3.1", "known_error": "In our tests on 28 metals, its plasma frequencies missed the measured ones by 13% in the median and were mostly too high, most of all in the magnets Fe and FeSn, at 1.7 and 2.6 times the measured."}, "notes": ["BoltzTraP2 interpolated the bands from 354 irreducible k-points. The sums over the Fermi surface are at 300 K, without spin–orbit coupling. The plasma frequency is Drude's, unscreened. All electrons are taken to have one mean free path λ, which isn't calculated. Correlations that make electrons heavier are left out."], "values": {"plasma_frequency_eV": 3.18, "rms_fermi_velocity_1e5_m_per_s": 3.49, "resistivity_times_mean_free_path_1e-16_ohm_m2": 18.9, "lowest_plasma_frequency_eV": 1.54, "highest_plasma_frequency_eV": 3.74, "resistivity_times_mean_free_path_along_best_axis_1e-16_ohm_m2": 14.1, "resistivity_times_mean_free_path_along_worst_axis_1e-16_ohm_m2": 59.8}, "structure": {"cell": {"a": 3.488, "c": 25.596}, "sites": [["Ca", "2a", 0, 0, 0], ["Ca", "4e", 0, 0, 0.2972], ["Ni", "8g", 0, 0.5, 0.1], ["B", "4e", 0, 0, 0.1474], ["B", "4e", 0, 0, 0.4443], ["N", "2b", 0, 0, 0.5], ["N", "4e", 0, 0, 0.2014]], "relaxed_in": "r²SCAN", "starting_structure": "a calculated one, made by putting other elements into a structure from the Materials Project or the Crystallography Open Database and relaxing it with the learned potential PET-OMat"}, "ground_state": {"method": "r²SCAN", "program": "dft", "energy_above_hull_meV_per_atom": 16, "magnetic_order": "none"}, "notes_on_the_results": {"notes": ["The plasma frequency is 3.74 eV in the ab plane and 1.54 along c, with a root mean square of 3.18. On their own k-mesh, these sums have 0.35 states per eV and atom at the Fermi level.", "The resistivity times λ is 14.1 × 10⁻¹⁶ Ω m² in the ab plane and 59.8 along c, with a harmonic mean of 18.9."]}, "run_times": {"this_property": ["r²SCAN single point with band energies (14 atoms, 288 k-points, bands at 63 k-points): 22 s on 4 vCPUs (AMD EPYC).", "r²SCAN single point with band energies, 4 runs (14 atoms, 288 k-points): from 12 s (bands at 132 k-points) to 21 s (bands at 354 k-points) on 16 vCPUs (AMD EPYC), summing to 73 s.", "BoltzTraP2, band interpolation and Boltzmann transport, 3 runs (14 atoms, 6 bands): from 5 s (63 irreducible k-points) to 8 s (354 irreducible k-points) on 4 vCPUs (AMD EPYC), summing to 20 s.", "Together these used 22 vCPU-minutes."]}}